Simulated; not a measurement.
{"formula": "Sc6AlTe2", "space_group": "P-62m", "property": "optical response and colour of a metal", "method": {"name": "r²SCAN", "program": "dft", "known_error": "In our tests on 21 metals, its reflectance near 633 nm missed the measured one by 4 percentage points in the median, but by 19 to 28 in copper, TiN and AuAl₂, and in an earlier test by 38 in VN."}, "notes": ["The spectrum is that of independent particles, without local fields or spin–orbit coupling. The free electrons' damping isn't calculated, but taken as 0.1 eV. The transitions between bands are smeared by 0.1 eV, and their lifetimes, which would smooth peaks and dips, are left out.", "A reflectance is a flat surface's at normal incidence, and the colour is that of its mirror reflection in daylight. They and ε are means over polarisations. The film is free-standing and has that mean ε, and the sunlight is AM1.5G. The sphere is far smaller than the wavelength, and a value for a range is a mean over photon energy.", "These are the figures of the magnetic order that is given, and can change much with that order. The plasma energy and colour can be far off if the moments are false.", "The lowest plasmon is taken as the first energy at which ε₁ rises through zero with an ε₂ under 2, or under 5 if that zero is sharp. The strongest peak of energy loss can lie far higher. Over 8 eV ε₁ often grazes zero, so the plasmon can be many eV wide, and another zero could have counted. Its energy hasn't been tested against measurement."], "caution": "The crystal's structure or ground state is in some doubt; see the notes after the results.", "structure": {"cell": {"a": 7.681, "c": 4.033}, "sites": [["Sc", "3f", 0.3946, 0, 0], ["Sc", "3g", 0.7551, 0, 0.5], ["Al", "1a", 0, 0, 0], ["Te", "2d", "1/3", "2/3", 0.5]], "relaxed_in": "r²SCAN", "starting_structure": "a calculated one from the Alexandria database"}, "values": {"unscreened_plasma_energy_of_free_electrons_eV": 1.87, "least_unscreened_plasma_energy_over_polarisations_eV": 1.37, "polarisation_of_plasmon_and_onset": "along c", "lowest_plasmon_eV": 15.22, "interband_onset_eV": null, "reflectance_percent": {"450 nm": 39, "550 nm": 46, "633 nm": 53, "650 nm": 53}, "permittivity_at_633_nm": {"ε1": -1.5, "ε2": 16}, "interband_ε2": {"0.5 eV": 49, "0.75 eV": 27, "1 eV": 17, "1.25 eV": 21, "1.5 eV": 21, "2 eV": 15, "3 eV": 8.9, "5 eV": 10}, "plasmonic_quality_−ε1/ε2_at_633_nm": 0.09, "colour_CIELAB": {"L*": 74, "a*": 2, "b*": 8, "C*": 8}, "sunlight_absorbed_by_an_opaque_piece_percent": 51, "daylight_through_a_10_nm_film_percent": 35, "width_of_hyperbolic_range_eV": 0.0, "absorption_of_a_small_sphere_in_water_um2_per_um3": {"400 to 700 nm": 21, "700 to 1350 nm": 6.0}, "mean_interband_ε2_from_800_to_2500_nm": 24}, "ground_state": {"method": "r²SCAN", "program": "dft", "energy_above_hull_meV_per_atom": 20, "magnetic_order": "ferromagnetic", "kind_of_order_is_decided_in_this_method": false}, "notes_on_the_results": {"notes": ["The free electrons' plasma energy is 1.87 eV (1.4 across c and 2.6 along c). The plasmon is given for light polarised along c, where the crystal conducts best. That polarisation's ε₁ first rises through zero at 0.88 eV, but with an ε₂ of 14 that is too damped to count as a plasmon. The lowest zero that is sharp, or has little loss, is the plasmon at 15.22 eV.", "Up to 8 eV, the mean ε₂ of the transitions between bands has local peaks of 23 at 1.4 eV, 12 at 5.2 eV and 7.0 at 6.7 eV. For light polarised along c, the ε₂ of the transitions between bands is already over 1 at 0.3 eV, the lowest energy that is looked at, so no onset is given. A clear window, in which it stays under 1 just above the plasmon, is looked for only where the plasmon lies under 5 eV.", "At 633 nm, depending on the polarisation, it reflects 53% across c and 51% along c, a contrast of 2 points.", "Between 0.5 and 5 eV, a small sphere of it in water absorbs with its most prominent peak at 3.28 eV, where its cross-section for each volume is 36 μm² per μm³ and ε is 0.23 + 7.4i for the polarisation that absorbs most. The sphere's plasmon needs ε₁ near −3.5 and a small ε₂.", "From 4.69 eV to 5.20 eV, ε₁ is negative for one polarisation and positive for another, and that is the widest of several such stretches. But to count as hyperbolic it has to be larger in size than ε₂ in both, and no such range is 0.05 eV wide. Within that stretch it comes nearest at 4.84 eV, where ε is 3.4 + 8.3i across c and −0.59 + 9.3i along c.", "The remaining notes are on the crystal's structure and ground state.", "The magnetic order is undecided, since the lowest states are too close to rank with confidence. DFT often gives a metal weak moments that the real one lacks, so this one's may not be real."]}, "run_times": {"this_property": ["r²SCAN single point with independent-particle optics (9 atoms, 576 k-points, 142 bands, k·p interpolation between the k-points, spin-polarised): 3.4 min on 4 vCPUs (AMD EPYC)."]}}